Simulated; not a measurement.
{"series": "Permittivity and gap: rock-salt CaO with n times 1 Mg for Ca, with its cations in a quasi-random order, stress-free", "what_changes": "the share", "about": "These values are gathered from the members' own records, and the series may have further members that aren't given here. A pair of members is compared in the methods that have both. The methods disagree on it if two put it in opposite orders, each by more than any stated margin, and it's otherwise too close to tell if one is within that margin. Signs are counted likewise. A percentage is null where the mean size is within the margin. Agreement between methods doesn't show that they're right.", "quantities": [{"quantity": "1000 over the mean static permittivity", "methods_and_checks": [{"for": ["n = 0"], "about": "DFT in VASP at 0 K, in small ordered cells, from structures that the learned potential PET-MAD proposed. Each functional has its own relaxations. Of the checks against measurements that bear on such cells, r²SCAN+rVV10 passed 2 and missed none, as the members' records say."}, {"for": ["n = 1 in 16 formula units, Ca₁₅MgO₁₆", "n = 2 in 16 formula units, Ca₁₄Mg₂O₁₆", "n = 4 in 16 formula units, Ca₁₂Mg₄O₁₆"], "about": "DFT in VASP at 0 K, in small ordered cells, from structures that the learned potential PET-MAD proposed. Each functional has its own relaxations. Of the checks against measurements that bear on such cells, r²SCAN+rVV10 passed 2 and missed 1, as the members' records say. It missed the check of changes with doping and alloying. A doped cell is one arrangement in one shape of cell, either of which can decide the sign of a change."}], "members": [{"member": "n = 0", "r²SCAN+rVV10": 70.5, "PBEsol": 63.6, "LDA": 67.1}, {"member": "n = 1 in 16 formula units, Ca₁₅MgO₁₆", "r²SCAN+rVV10": 62.8, "PBEsol": 57.4, "LDA": 61.6}, {"member": "n = 2 in 16 formula units, Ca₁₄Mg₂O₁₆", "r²SCAN+rVV10": 59.9, "PBEsol": 55.3, "LDA": 59.7}, {"member": "n = 4 in 16 formula units, Ca₁₂Mg₄O₁₆", "note": "By formal charges, its ions' shifts give a polarisation in µC/cm² of 3.1 in r²SCAN+rVV10, 2.2 in PBEsol and 1.8 in the LDA. Its own record lists a doubt.", "r²SCAN+rVV10": 57.1, "PBEsol": 47.7, "LDA": 46.4}], "agreement": {"margin": 0.6, "all methods": {"on_each_member's_sign": {"agree": 4, "disagree": 0}, "on_each_pair's_order": {"agree": 6, "disagree": 0}}, "PBEsol against r²SCAN+rVV10": {"on_each_member's_sign": {"agree": 4, "disagree": 0}, "on_each_pair's_order": {"agree": 6, "disagree": 0}, "mean_difference": -6.57, "mean_absolute_difference_as_percent_of_the_mean_size": 10.5, "mean_absolute_difference_in_changes_between_members_as_percent_of_their_mean_size": 36.9}, "LDA against r²SCAN+rVV10": {"on_each_member's_sign": {"agree": 4, "disagree": 0}, "on_each_pair's_order": {"agree": 6, "disagree": 0}, "mean_difference": -3.88, "mean_absolute_difference_as_percent_of_the_mean_size": 6.2, "mean_absolute_difference_in_changes_between_members_as_percent_of_their_mean_size": 78.2}}}, {"quantity": "the permittivity between fields of ±1 MV/cm along the most polarisable axis", "methods_and_checks": [{"for": ["n = 0"], "about": "DFT in VASP at 0 K, in small ordered cells, from structures that the learned potential PET-MAD proposed. Each functional has its own relaxations. For such cells it has no check against measurements."}, {"for": ["n = 1 in 16 formula units, Ca₁₅MgO₁₆", "n = 2 in 16 formula units, Ca₁₄Mg₂O₁₆", "n = 4 in 16 formula units, Ca₁₂Mg₄O₁₆"], "about": "DFT in VASP at 0 K, in small ordered cells, from structures that the learned potential PET-MAD proposed. Each functional has its own relaxations. For such cells it has no check against measurements. A doped cell is one arrangement in one shape of cell, either of which can decide the sign of a change."}], "members": [{"member": "n = 0", "r²SCAN+rVV10": 14.2, "PBEsol": 15.7, "LDA": 14.9}, {"member": "n = 1 in 16 formula units, Ca₁₅MgO₁₆", "r²SCAN+rVV10": 15.9, "PBEsol": 17.4, "LDA": 16.2}, {"member": "n = 2 in 16 formula units, Ca₁₄Mg₂O₁₆", "r²SCAN+rVV10": 16.7, "PBEsol": 18.1, "LDA": 16.8}, {"member": "n = 4 in 16 formula units, Ca₁₂Mg₄O₁₆", "note": "The field switches it in PBEsol and the LDA. Its own record lists a doubt.", "r²SCAN+rVV10": 20.8, "PBEsol": 48.6, "LDA": 44.8}], "agreement": {"margin": 0.6, "all methods": {"on_each_member's_sign": {"agree": 4, "disagree": 0}, "on_each_pair's_order": {"agree": 5, "disagree": 0, "too_close_to_tell": 1}}, "PBEsol against r²SCAN+rVV10": {"on_each_member's_sign": {"agree": 4, "disagree": 0}, "on_each_pair's_order": {"agree": 6, "disagree": 0}, "mean_difference": 8.05, "mean_absolute_difference_as_percent_of_the_mean_size": 47.6, "mean_absolute_difference_in_changes_between_members_as_percent_of_their_mean_size": 384.5}, "LDA against r²SCAN+rVV10": {"on_each_member's_sign": {"agree": 4, "disagree": 0}, "on_each_pair's_order": {"agree": 5, "disagree": 0, "too_close_to_tell": 1}, "mean_difference": 6.27, "mean_absolute_difference_as_percent_of_the_mean_size": 37.1, "mean_absolute_difference_in_changes_between_members_as_percent_of_their_mean_size": 350.0}}}, {"quantity": "the gap, in eV", "methods_and_checks": [{"for": ["n = 0"], "about": "DFT in VASP at 0 K, in small ordered cells, from structures that the learned potential PET-MAD proposed. Each functional has its own relaxations, but for the hybrids and any G₀W₀, which are on the r²SCAN+rVV10 structures. Of the checks against measurements that bear on such cells, HSE06 passed 1 and missed none, as the members' records say."}, {"for": ["n = 1 in 16 formula units, Ca₁₅MgO₁₆", "n = 2 in 16 formula units, Ca₁₄Mg₂O₁₆", "n = 4 in 16 formula units, Ca₁₂Mg₄O₁₆"], "about": "DFT in VASP at 0 K, in small ordered cells, from structures that the learned potential PET-MAD proposed. Each functional has its own relaxations, but for the hybrids and any G₀W₀, which are on the r²SCAN+rVV10 structures. Of the checks against measurements that bear on such cells, HSE06 passed 1 and missed none, as the members' records say. A doped cell is one arrangement in one shape of cell, either of which can decide the sign of a change."}], "members": [{"member": "n = 0", "r²SCAN+rVV10": 4.16, "PBEsol": 3.54, "LDA": 3.44, "HSE06": 5.34, "dielectric-dependent hybrid": 6.17, "G₀W₀": 6.41}, {"member": "n = 1 in 16 formula units, Ca₁₅MgO₁₆", "r²SCAN+rVV10": 4.25, "PBEsol": 3.63, "LDA": 3.52, "HSE06": 5.43, "dielectric-dependent hybrid": 6.27}, {"member": "n = 2 in 16 formula units, Ca₁₄Mg₂O₁₆", "r²SCAN+rVV10": 4.32, "PBEsol": 3.7, "LDA": 3.6, "HSE06": 5.5, "dielectric-dependent hybrid": 6.36}, {"member": "n = 4 in 16 formula units, Ca₁₂Mg₄O₁₆", "note": "Its own record lists a doubt.", "r²SCAN+rVV10": 4.53, "PBEsol": 3.91, "LDA": 3.81, "HSE06": 5.73, "dielectric-dependent hybrid": 6.62}], "agreement": {"margin": 0.02, "all methods": {"on_each_member's_sign": {"agree": 4, "disagree": 0}, "on_each_pair's_order": {"agree": 6, "disagree": 0}}, "PBEsol against r²SCAN+rVV10": {"on_each_member's_sign": {"agree": 4, "disagree": 0}, "on_each_pair's_order": {"agree": 6, "disagree": 0}, "mean_difference": -0.62, "mean_absolute_difference_as_percent_of_the_mean_size": 14.4, "mean_absolute_difference_in_changes_between_members_as_percent_of_their_mean_size": 0.0}, "LDA against r²SCAN+rVV10": {"on_each_member's_sign": {"agree": 4, "disagree": 0}, "on_each_pair's_order": {"agree": 6, "disagree": 0}, "mean_difference": -0.723, "mean_absolute_difference_as_percent_of_the_mean_size": 16.7, "mean_absolute_difference_in_changes_between_members_as_percent_of_their_mean_size": 2.5}, "HSE06 against r²SCAN+rVV10": {"on_each_member's_sign": {"agree": 4, "disagree": 0}, "on_each_pair's_order": {"agree": 6, "disagree": 0}, "mean_difference": 1.18, "mean_absolute_difference_as_percent_of_the_mean_size": 27.5, "mean_absolute_difference_in_changes_between_members_as_percent_of_their_mean_size": 5.1}, "dielectric-dependent hybrid against r²SCAN+rVV10": {"on_each_member's_sign": {"agree": 4, "disagree": 0}, "on_each_pair's_order": {"agree": 6, "disagree": 0}, "mean_difference": 2.04, "mean_absolute_difference_as_percent_of_the_mean_size": 47.3, "mean_absolute_difference_in_changes_between_members_as_percent_of_their_mean_size": 22.0}}}]}